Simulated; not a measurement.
{"formula": "IrIn2", "space_group": "Fddd", "property": "core-level shift in X-ray photoemission", "of": {"line": "In 3d", "reference": "indium, in space group 139"}, "method": {"name": "r²SCAN without spin–orbit coupling, with a core electron lifted to the Fermi level on one atom in a supercell of 36 atoms, and the valence electrons relaxed (ΔSCF). Our own script subtracts the reference crystal's result", "program": "VASP 6.6.1", "known_error": "In our tests on 43 lines of metals it missed the measured shifts by 0.3 eV on average, and Pd's and Pt's in intermetallics were about 0.6 too high."}, "notes": ["The sites of In are numbered as the structure lists them, and a value without a site is the mean over its atoms.", "A positive shift is a higher binding energy than the reference's. The initial-state part is from the level's depth in the ground state, and the screening part is positive where the hole is screened less well than in the reference. Satellites, vibrations and surfaces are left out.", "The level's depth is from the crystal's own cell, and the screening part from two runs of the supercell with the same settings, with the hole and without. There the hole's atom is a species of its own, and the others may have softer PAW files.", "The reference was calculated at its measured structure.", "The remaining notes are on the crystal's structure and ground state.", "A real form can lie above another if it is made at high pressure or temperature. DFT can also misrank two forms, as r²SCAN puts rutile above anatase, and hcp Co above bcc."], "structure": {"origin_choice": 2, "cell": {"a": 5.361, "b": 9.902, "c": 18.062}, "sites": [["Ir", "16g", 0.125, 0.125, 0.2563], ["In", "16f", 0.125, 0.2793, 0.125], ["In", "16g", 0.125, 0.125, 0.5389]], "relaxed_in": "r²SCAN", "starting_structure": "a calculated one from the Materials Project"}, "values": {"binding_energy_from_the_fermi_level_eV": 443.68, "binding_energy_shift_eV": -0.22, "initial_state_part_eV": -0.31, "screening_part_eV": 0.09, "binding_energy_from_the_fermi_level_by_site_eV": {"In1": 443.72, "In2": 443.64}, "binding_energy_shift_by_site_eV": {"In1": -0.18, "In2": -0.26}, "initial_state_part_by_site_eV": {"In1": -0.31, "In2": -0.31}, "screening_part_by_site_eV": {"In1": 0.13, "In2": 0.05}, "counted_from": "the Fermi level", "reference_counted_from": "the Fermi level"}, "ground_state": {"method": "r²SCAN", "program": "our DFT code", "energy_above_hull_meV_per_atom": 29, "magnetic_order": "none"}, "notes_on_the_results": {"notes": ["The remaining notes are on the crystal's structure and ground state.", "The crystal lies 29 meV per atom above another structure of this formula, one from Alexandria in space group Fm-3m."]}, "run_times": {"this_property": ["VASP, r²SCAN ground state with its core levels, 2 runs: 42 s (1 atom, 20×20×20 k-mesh) and 6.9 min (12 atoms, 384 k-points) on 16 vCPUs (AMD EPYC).", "VASP, r²SCAN ΔSCF core-level binding energy from a ground state and a core-hole run, 3 runs: from 4.8 min (27 atoms, 75 k-points) to 6.0 min (36 atoms, 32 k-points) on 16 vCPUs (AMD EPYC), summing to 17 min.", "Together these used 6.5 vCPU-hours.", "Its runs, timed or not, include those on its reference."]}}